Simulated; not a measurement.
{"formula": "K3MgH5", "space_group": "I4/mcm", "property": "band gap", "method": {"name": "HSE06, without phonons or spin–orbit coupling, but for the values that name the coupling", "program": "dft", "known_error": "In our tests on crystals other than halides to which it gave 4 to 6 eV, HSE06 missed 14 measured band gaps by 0.4 eV on average, nearly always too narrow, and 28 edges of absorption by as much, either way."}, "notes": ["HSE06's band edges were sought on its k-mesh, at points where the ground state's bands lie at or near their edges, and where its own levels pointed to a narrower gap. So a place that symmetry doesn't fix is usually taken from those bands, and is only rough.", "Coordinates of k are in the reciprocal axes of the conventional cell."], "structure": {"cell": {"a": 7.49, "c": 11.918}, "sites": [["K", "4a", 0, 0, 0.25], ["K", "8h", 0.1799, 0.6799, 0], ["Mg", "4b", 0, 0.5, 0.25], ["H", "4c", 0, 0, 0], ["H", "16l", 0.1359, 0.6359, 0.3455]], "relaxed_in": "r²SCAN", "starting_structure": "a calculated one from the Alexandria database"}, "values": {"band_gap_eV": 4.43, "gap_type": "indirect", "valence_top_at": "Γ", "conduction_bottom_at": "near k = (0.33, 0, 0)", "least_direct_gap_eV": 4.5, "least_direct_gap_at": "near k = (0.33, 0, 0)", "band_gap_with_spin_orbit_eV": 4.43}, "ground_state": {"method": "r²SCAN", "program": "dft", "energy_above_hull_meV_per_atom": 40, "band_gap_eV": 3.82, "magnetic_order": "none"}, "notes_on_the_results": {"notes": ["At their nearest, the two edges' k-points lie 0.28 Å⁻¹ apart.", "Spin–orbit coupling doesn't change the gap in r²SCAN on this structure, and so is taken not to change HSE06's."]}, "run_times": {"this_property": ["HSE06 single point with band energies (18 atoms, 16 k-points, bands at 3 k-points): 15 s on 16 vCPUs (Intel Xeon).", "r²SCAN+SOC single point with band energies (18 atoms, 3×3×3 k-mesh, with a search for the band edges over many further k-points): 29 s on 16 vCPUs (Intel Xeon).", "Together these used 12 vCPU-minutes.", "Of these, the runs added for a study of the band edges with spin–orbit coupling (methods run: r²SCAN+SOC) used 7.7 vCPU-minutes.", "A calculation may also rest on runs that weren't added for it."]}}